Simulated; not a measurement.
{"formula": "PdCu4Al2", "space_group": "I4/mmm", "property": "plasma frequency and Fermi velocity", "method": {"name": "r²SCAN", "program": "The DFT code and BoltzTraP2 26.3.1", "known_error": "In our tests on 28 metals, its plasma frequencies missed the measured ones by 13% in the median and were mostly too high, most of all in the magnets Fe and FeSn, at 1.7 and 2.6 times the measured."}, "notes": ["BoltzTraP2 interpolated the bands from 398 irreducible k-points. The sums over the Fermi surface are at 300 K, without spin–orbit coupling. The plasma frequency is Drude's, unscreened. All electrons are taken to have one mean free path λ, which isn't calculated. Correlations that make electrons heavier are left out."], "structure": {"cell": {"a": 3.006, "c": 19.586}, "sites": [["Pd", "2a", 0, 0, 0], ["Cu", "4e", 0, 0, 0.1497], ["Cu", "4e", 0, 0, 0.2836], ["Al", "4e", 0, 0, 0.4207]], "relaxed_in": "r²SCAN", "starting_structure": "a calculated one from the Alexandria database"}, "values": {"plasma_frequency_eV": 7.42, "rms_fermi_velocity_1e5_m_per_s": 9.74, "resistivity_times_mean_free_path_1e-16_ohm_m2": 8.85, "lowest_plasma_frequency_eV": 7.07, "highest_plasma_frequency_eV": 7.58, "resistivity_times_mean_free_path_along_best_axis_1e-16_ohm_m2": 8.31, "resistivity_times_mean_free_path_along_worst_axis_1e-16_ohm_m2": 10.2}, "ground_state": {"method": "r²SCAN", "program": "dft", "energy_above_hull_meV_per_atom": 48, "magnetic_order": "none"}, "notes_on_the_results": {"notes": ["The plasma frequency is 7.58 eV in the ab plane and 7.07 along c, with a root mean square of 7.42. On their own k-mesh, these sums have 0.28 states per eV and atom at the Fermi level.", "The resistivity times λ is 8.31 × 10⁻¹⁶ Ω m² in the ab plane and 10.2 along c, with a harmonic mean of 8.85.", "The remaining notes are on the crystal's structure and ground state.", "The crystal's relaxation began in space group Immm with 7 atoms in the primitive cell, and ended within 0.03 Å of the higher symmetry of space group I4/mmm."]}, "run_times": {"this_property": ["r²SCAN single point with band energies (7 atoms, 484 k-points, bands at 174 k-points): 31 s on 4 vCPUs (Intel Xeon).", "r²SCAN single point with band energies, 2 runs (7 atoms, 484 k-points): 14 s (bands at 320 k-points) and 16 s (bands at 398 k-points) on 16 vCPUs (Intel Xeon).", "BoltzTraP2, band interpolation and Boltzmann transport, 2 runs (7 atoms, 5 bands): 12 s (398 irreducible k-points) and 13 s (174 irreducible k-points) on 4 vCPUs (AMD EPYC).", "Together these used 12 vCPU-minutes."]}}